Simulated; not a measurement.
{"subject": "Diffusion of one Sn adatom at a close-packed step of Cu(100)", "series": ["Adatoms at a close-packed step of Cu(100), in which the adatom changes", "Sn adatoms at a close-packed step of metals' fcc (100) faces, in which the substrate's metal changes"], "substrate": "The cell has Cu₈₀ and one adatom, in 10.07 × 11.54 Å at 84°, and is 22.9 Å high. It was cut from the fcc crystal (a = 3.561 Å in r²SCAN+rVV10), with close-packed rows along x, and its lowest 40 atoms are held. The slab is the vicinal (9 1 1) face, whose straight steps have no kinks and lie only four or five rows apart. The clean slab was relaxed in each semilocal method, also from one random shake, which found nothing lower by over 0.02 eV. No other reconstruction was tried, whatever the real face does.", "method": {"r²SCAN+rVV10": "Plane-wave PAW in the DFT code, with a cutoff of 450 eV (the middle of a smooth one), 3 × 3 k-points centred on Γ, Gaussian smearing of 0.15 eV extrapolated to zero, and a dipole correction. Sites and saddles were run without spin, unless a test of each found a lower magnetic state. Each site and saddle is converged to 0.03 eV/Å on DFT's own forces, and each saddle's DFT curvature along its path is negative or nearly zero, unless a doubt says otherwise. Forces had an SCF tolerance of 1e-6 eV an atom, which is looser than the default. Each energy had the default, and the program's search for lower electronic states.", "PBEsol": "Converged in the same way at its own lattice constant (+0.1%), with a cutoff of 420 eV. Its points began at r²SCAN+rVV10's, and it had no search of its own for other sites or paths.", "RPBE": "Converged in the same way at its own lattice constant (+3.2%), with a cutoff of 420 eV. Its points began at r²SCAN+rVV10's, and it had no search of its own for other sites or paths.", "search": "The learned potential PET-MAD-S v1.6.0 and then PET-OMAD-S v1.0.0, corrected to this case's 23 r²SCAN+rVV10 points, proposed the structures. From 19 unlike places it found 4 sites and traced 6 paths between sites, and 1 exchange with one surface atom, of which DFT followed the lowest if it came within about 0.6 eV of the hops. Every energy here is DFT's, but which sites a saddle joins, and the stability of each point in other directions, rest on that corrected potential.", "left_out": "The energies have no zero-point or thermal part, and no spin–orbit coupling. The cell is neutral, and the surface has no defects but those named."}, "known_errors": ["Against 5 measured barriers along steps, r²SCAN+rVV10's median error is 35% (0.27 eV), and against 10 measured Ehrlich–Schwoebel barriers it is 0.15 eV (120% of their mean size), with 0.68 eV the worst. PBEsol's are 39% and 136%, and RPBE's 30% and 98%. Always guessing the median measured value would err by 18% and 0.05 eV (44%), so both miss our marks. It was noticed afterwards that one measured descent probably counts from a trap at the step's brink. Counted so, r²SCAN+rVV10's median error falls to 0.10 eV (85%), which still misses. Real steps have kinks, at which descent can be easier. On flat faces, mostly of metals, r²SCAN+rVV10's barriers have a median error of 26% against 87 measurements, which misses our mark of 20%.", "Against 26 measured adsorption energies of metal atoms, nearly all on metals, r²SCAN+rVV10's median error is 26% (0.53 eV; always guessing the measured median gives 15%), and it binds too strongly in 21. That misses our mark of 10%.", "A harder search from other starts, begun on another potential, was made for 7 random cases of this sort (1 slower one had not ended, and may do worse). It changed none of 27 barriers by over 0.03 eV, and 1 more had a value in only one of the searches. Rearranged structures are only met by chance, and it met one over 0.1 eV below the usual search's lowest in none of those cases.", "In 4 random cases at steps, one more layer with a finer k-mesh and more vacuum changed barriers by a mean of 0.02 eV (4% of their mean size) and at most 0.05 eV, and adsorption energies by a mean of 0.01 eV (1% or less of their mean size) and at most 0.01 eV. It changed one case's Ehrlich–Schwoebel barriers by more, from +0.09 to -0.06 eV by a hop, and from -0.07 to -0.16 by exchange. Wider terraces weren't tried. "], "meanings": "An adsorption energy is from the clean slab and the free atom, and is negative where the atom binds. The terrace's hop runs along the step, between the first and second rows behind the edge's own. A barrier for descending counts from the lowest site at the brink, or from the terrace's if the brink has none. An Ehrlich–Schwoebel barrier is the descent's saddle less that of the terrace's hop. In an exchange the adatom takes the place of an atom of the edge, and pushes it out to the step's foot. Exchange on the terrace and along the foot isn't covered, though on some (100) faces it is the terrace's easier move.", "energies_eV": {"barrier for hopping on the terrace": {"r²SCAN+rVV10": 0.485, "PBEsol": 0.482, "RPBE": 0.424}, "barrier for hopping along the step's foot": {"r²SCAN+rVV10": 0.229, "PBEsol": 0.225, "RPBE": 0.191}, "barrier for descending by a hop": {"r²SCAN+rVV10": 0.896, "PBEsol": 0.897, "RPBE": 0.77}, "Ehrlich–Schwoebel barrier, by a hop": {"r²SCAN+rVV10": 0.426, "PBEsol": 0.418, "RPBE": 0.333}, "barrier for descending by exchange": {"r²SCAN+rVV10": 0.462, "PBEsol": 0.478, "RPBE": 0.38}, "Ehrlich–Schwoebel barrier, by exchange": {"r²SCAN+rVV10": -0.008, "PBEsol": -0.001, "RPBE": -0.057}, "energy at the step's foot, from the terrace": {"r²SCAN+rVV10": -0.44, "PBEsol": -0.429, "RPBE": -0.32}, "adsorption energy at the step's foot": {"r²SCAN+rVV10": -4.424, "PBEsol": -4.523, "RPBE": -3.453}}, "agreement_between_methods": ["The barrier for hopping along the step's foot spans 0.038 eV among these 3 methods, or 18% of their mean size.", "The adsorption energy at the step's foot spans 1.070 eV among these 3 methods, or 26% of their mean size.", "Of descent by a hop and descent by exchange, descent by exchange is lower in r²SCAN+rVV10, PBEsol and RPBE.", "They agree on the sign of each energy that more than one of them gives."], "rates_per_second": {"about": "At 25, 100, 250 and 400 °C, for crossing one copy of that saddle from the site that its barrier counts from, by transition-state theory with no tunnelling or recrossing. Every method takes r²SCAN+rVV10's prefactors, which treat the adatom alone, on a held slab, as a quantum harmonic oscillator. The prefactors haven't been checked against measurements, and an error of 0.1 eV in a barrier changes a rate 49-fold at 25 °C and 5.6-fold at 400 °C.", "hopping on the terrace": {"prefactor": "2.3e12, 2.3e12, 2.3e12, 2.3e12 (from vibrations of 2.4, 2.5 and 4.0 THz at the site, and 2.4 and 4.4 THz across the saddle)", "r²SCAN+rVV10": "1.5e4, 6.5e5, 4.9e7, 5.4e8", "PBEsol": "1.6e4, 7.2e5, 5.3e7, 5.7e8", "RPBE": "1.6e5, 4.3e6, 1.9e8, 1.5e9", "fastest_over_slowest": "11, 6.7, 3.9, 2.9"}, "hopping along the step's foot": {"prefactor": "1.9e12, 1.9e12, 1.9e12, 1.9e12 (from vibrations of 1.9, 3.1 and 3.6 THz at the site, and 2.9 and 3.9 THz across the saddle)", "r²SCAN+rVV10": "2.5e8, 1.5e9, 1.2e10, 3.6e10", "PBEsol": "3.0e8, 1.7e9, 1.3e10, 3.9e10", "RPBE": "1.1e9, 4.9e9, 2.7e10, 7.0e10", "fastest_over_slowest": "4.4, 3.3, 2.3, 1.9"}, "descending by a hop": {"prefactor": "2.3e12, 2.3e12, 2.3e12, 2.3e12 (from vibrations of 2.4, 2.5 and 4.0 THz at the site, and 2.4 and 4.4 THz across the saddle)", "r²SCAN+rVV10": "1.6e-3, 1.8e0, 5.4e3, 4.5e5", "PBEsol": "1.6e-3, 1.8e0, 5.2e3, 4.4e5", "RPBE": "2.2e-1, 9.1e1, 8.8e4, 3.9e6", "fastest_over_slowest": "1.4e2, 52, 17, 8.9"}, "descending by exchange": {"prefactor": "2.3e12, 2.3e12, 2.3e12, 2.3e12 (assumed to be that for hopping on the terrace, so these rates may be tenfold off or more)", "r²SCAN+rVV10": "3.6e4, 1.3e6, 8.2e7, 8.0e8", "PBEsol": "1.9e4, 8.1e5, 5.7e7, 6.1e8", "RPBE": "8.7e5, 1.7e7, 5.0e8, 3.3e9", "fastest_over_slowest": "45, 21, 8.8, 5.4"}}, "sites_and_saddles_in_r²SCAN+rVV10": {"terrace site": {"nearest_neighbours_A": "1 Cu at 2.58, 1 Cu at 2.59, 2 Cu at 2.60", "distance_beyond_the_edge's_row_A": -3.77, "height_over_the_edge's_row_A": 1.93, "most_displaced_atom_of_the_slab": "Cu, by 0.07 Å", "adatom's_Bader_charge_e": 0.28, "adatom's_Hirshfeld_moment_muB": 0.0, "change_in_the_work_function_eV": 0.01, "atoms_around_the_adatom_A": "Sn 0.00 0.00 0.00; Cu -1.29 -0.96 -2.01; Cu 1.31 -0.96 -2.01; Cu 1.30 1.58 -1.61; Cu -1.29 1.58 -1.62; Cu 0.00 0.59 -3.56"}, "saddle on the terrace": {"energy_over_the_terrace_site_eV": 0.485, "nearest_neighbours_A": "1 Cu at 2.47, 1 Cu at 2.48", "distance_beyond_the_edge's_row_A": -3.75, "height_over_the_edge's_row_A": 2.08, "most_displaced_atom_of_the_slab": "Cu, by 0.10 Å", "adatom's_Bader_charge_e": 0.31, "adatom's_Hirshfeld_moment_muB": 0.0, "change_in_the_work_function_eV": -0.05, "adatom's_rough_share_of_the_motion_along_the_path": 0.95, "atoms_around_the_adatom_A": "Sn 0.00 0.00 0.00; Cu 0.00 -0.98 -2.26; Cu 0.01 1.65 -1.85; Cu -2.47 -0.92 -2.14; Cu -2.48 1.55 -1.76; Cu 2.49 -0.92 -2.14; Cu 2.49 1.54 -1.76; Cu -1.26 0.60 -3.73; Cu 1.27 0.60 -3.73"}, "site at the brink": {"energy_over_the_terrace_site_eV": 0.014, "nearest_neighbours_A": "2 Cu at 2.59, 2 Cu at 2.60", "distance_beyond_the_edge's_row_A": -1.2, "height_over_the_edge's_row_A": 1.91, "most_displaced_atom_of_the_slab": "Cu, by 0.07 Å", "adatom's_Bader_charge_e": 0.26, "adatom's_Hirshfeld_moment_muB": 0.0, "change_in_the_work_function_eV": 0.07, "atoms_around_the_adatom_A": "Sn 0.00 0.00 0.00; Cu -1.29 -1.03 -2.00; Cu 1.29 -1.03 -2.00; Cu 1.28 1.52 -1.67; Cu -1.28 1.53 -1.67; Cu 0.00 0.54 -3.56"}, "saddle of the descent by a hop": {"energy_over_the_terrace_site_eV": 0.91, "nearest_neighbours_A": "2 Cu at 2.46", "distance_beyond_the_edge's_row_A": 0.67, "height_over_the_edge's_row_A": 1.92, "most_displaced_atom_of_the_slab": "Cu, by 0.07 Å", "adatom's_Bader_charge_e": 0.35, "adatom's_Hirshfeld_moment_muB": 0.0, "change_in_the_work_function_eV": -0.09, "adatom's_rough_share_of_the_motion_along_the_path": 0.96, "atoms_around_the_adatom_A": "Sn 0.00 0.00 0.00; Cu 1.31 -0.38 -2.04; Cu -1.32 -0.38 -2.04; Cu 0.00 1.25 -3.36; Cu 1.26 -2.82 -2.32; Cu -1.26 -2.82 -2.32; Cu 0.00 -1.31 -3.88"}, "saddle of the descent by exchange": {"energy_over_the_terrace_site_eV": 0.476, "nearest_neighbours_A": "2 Cu at 2.48, 1 Cu at 2.60, 1 Cu at 2.79", "distance_beyond_the_edge's_row_A": -0.87, "height_over_the_edge's_row_A": 1.56, "most_displaced_atom_of_the_slab": "Cu, by 1.14 Å, with its neighbours 1 Cu at 2.34, 1 Cu at 2.36, 1 Sn at 2.48, 1 Cu at 2.59, 1 Cu at 2.74 Å", "adatom's_Bader_charge_e": 0.25, "adatom's_Hirshfeld_moment_muB": 0.0, "change_in_the_work_function_eV": 0.02, "adatom's_rough_share_of_the_motion_along_the_path": 0.4, "atoms_around_the_adatom_A": "Sn 0.00 0.00 0.00; Cu -0.76 -1.57 -1.76; Cu -0.69 2.16 -1.00; Cu 1.85 1.22 -1.36; Cu 1.78 -1.33 -1.68; Cu 0.56 0.17 -3.22; Cu -3.05 1.16 -1.37; Cu -1.89 0.16 -3.22; Cu -3.21 -1.34 -1.73; Cu 0.62 2.67 -2.90"}, "site at the step's foot": {"energy_over_the_terrace_site_eV": -0.44, "nearest_neighbours_A": "1 Cu at 2.62, 1 Cu at 2.64, 2 Cu at 2.66, 1 Cu at 2.68", "distance_beyond_the_edge's_row_A": 2.58, "height_over_the_edge's_row_A": 0.3, "most_displaced_atom_of_the_slab": "Cu, by 0.07 Å", "adatom's_Bader_charge_e": 0.26, "adatom's_Hirshfeld_moment_muB": 0.0, "change_in_the_work_function_eV": 0.01, "atoms_around_the_adatom_A": "Sn 0.00 0.00 0.00; Cu 0.02 -2.54 -0.65; Cu -1.25 1.56 -1.73; Cu 1.30 1.55 -1.73; Cu -1.28 -0.94 -2.14; Cu 1.32 -0.94 -2.14; Cu -2.49 -2.48 -0.67; Cu 2.54 -2.49 -0.67; Cu 0.02 0.57 -3.69"}, "saddle along the step's foot": {"energy_over_the_terrace_site_eV": -0.211, "nearest_neighbours_A": "1 Cu at 2.55, 1 Cu at 2.58, 2 Cu at 2.72", "distance_beyond_the_edge's_row_A": 2.41, "height_over_the_edge's_row_A": 0.49, "most_displaced_atom_of_the_slab": "Cu, by 0.17 Å", "adatom's_Bader_charge_e": 0.28, "adatom's_Hirshfeld_moment_muB": 0.0, "change_in_the_work_function_eV": 0.03, "adatom's_rough_share_of_the_motion_along_the_path": 0.92, "atoms_around_the_adatom_A": "Sn 0.00 0.00 0.00; Cu 0.01 -0.77 -2.43; Cu 0.01 1.75 -1.90; Cu -1.24 -2.28 -0.82; Cu 1.26 -2.27 -0.82; Cu -2.51 -0.70 -2.24; Cu 2.53 -0.71 -2.25; Cu -2.49 1.75 -1.91; Cu 2.52 1.74 -1.91; Cu -1.26 0.77 -3.87; Cu 1.28 0.77 -3.87"}}, "clean_surface": {"work_function_eV": {"r²SCAN+rVV10": 4.56, "PBEsol": 4.6, "RPBE": 4.28}}, "free_atom": {"moment_muB": {"r²SCAN+rVV10": 2.0, "PBEsol": 2.0, "RPBE": 2.0}, "has_fractional_occupations_in": ["PBEsol"]}, "run_times": ["r²SCAN+rVV10 relaxation of a bulk metal in the DFT code (1 atoms): 8 s on 8 vCPUs (AMD EPYC).", "r²SCAN+rVV10 relaxation of a clean slab (80 atoms): 394 s on 16 vCPUs (AMD EPYC).", "search for sites and paths on the learned potential PET-MAD-S v1.6.0 (81 atoms): 401 s on 8 vCPUs (AMD EPYC).", "r²SCAN+rVV10 single points that steer the search in the DFT code, 4 runs (81 atoms): 72 to 221 s each on 16 vCPUs (AMD EPYC 9755, Intel Xeon, Intel Xeon 6975P-C).", "search for sites and paths on the learned potential PET-OMAD-S v1.0.0, corrected to the DFT points so far, 2 runs (81 atoms): 281 to 327 s each on 8 vCPUs (AMD EPYC).", "r²SCAN+rVV10 points that settle a minimum, and its search for lower states, in the DFT code, 3 runs (81 atoms): 410 to 644 s each on 16 vCPUs (AMD EPYC, Intel Xeon).", "r²SCAN+rVV10 points that settle a saddle, and its search for lower states, in the DFT code, 4 runs (81 atoms): 465 to 849 s each on 16 vCPUs (AMD EPYC).", "r²SCAN+rVV10 single point of a clean slab, with the search for lower states, in the DFT code (80 atoms): 399 s on 16 vCPUs (AMD EPYC).", "r²SCAN+rVV10 states of a free atom in the DFT code (1 atoms): 148 s on 8 vCPUs (AMD EPYC).", "r²SCAN+rVV10 single points for the adatom's vibrations in the DFT code, 6 runs (81 atoms): 186 to 621 s each on 16 vCPUs (AMD EPYC, AMD EPYC 9755, Intel Xeon).", "PBEsol relaxation of a bulk metal in the DFT code (1 atoms): 7 s on 8 vCPUs (AMD EPYC).", "PBEsol relaxation of a clean slab, 2 runs (80 atoms): 33 to 232 s each on 16 vCPUs (AMD EPYC).", "PBEsol single point of a clean slab, with the search for lower states, in the DFT code (80 atoms): 256 s on 16 vCPUs (AMD EPYC).", "PBEsol states of a free atom in the DFT code (1 atoms): 70 s on 8 vCPUs (AMD EPYC).", "PBEsol points that settle a minimum, and its search for lower states, in the DFT code, 3 runs (81 atoms): 209 to 545 s each on 16 vCPUs (AMD EPYC, Intel Xeon).", "PBEsol points that settle a saddle, and its search for lower states, in the DFT code, 4 runs (81 atoms): 230 to 782 s each on 16 vCPUs (AMD EPYC, Intel Xeon).", "RPBE relaxation of a bulk metal in the DFT code (1 atoms): 6 s on 8 vCPUs (AMD EPYC).", "RPBE relaxation of a clean slab, 2 runs (80 atoms): 34 to 230 s each on 16 vCPUs (AMD EPYC).", "RPBE single point of a clean slab, with the search for lower states, in the DFT code (80 atoms): 323 s on 16 vCPUs (AMD EPYC).", "RPBE states of a free atom in the DFT code (1 atoms): 39 s on 8 vCPUs (AMD EPYC).", "RPBE points that settle a minimum, and its search for lower states, in the DFT code, 3 runs (81 atoms): 224 to 424 s each on 16 vCPUs (AMD EPYC).", "RPBE points that settle a saddle, and its search for lower states, in the DFT code, 4 runs (81 atoms): 270 to 1,036 s each on 16 vCPUs (AMD EPYC, Intel Xeon)."]}